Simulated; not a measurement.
{"formula": "MnCu7Zn4", "space_group": "P-1", "property": "magnetic ground state among collinear orders", "method": {"name": "r²SCAN", "program": "dft", "known_error": "On metals of V to Ni other than oxides and halides in our tests, it told rightly whether a magnet has a net moment or is an antiferromagnet in 82 of 96, made strong magnets' net moments 14% too large on average, and gave moments to 13 of 22 that have no magnetic order. Its competing phases and elements may have used any of our builds. Put on one zero, their energies agreed within 0.13 meV per atom in nine of ten, but about one magnetic run in fifty ended in another state."}, "notes": ["The moments are spins alone, and a site's is that within a sphere whose radius is about 0.4 of its atom's shortest bond.", "A label such as Cu4 counts that element's sites, in the structure's order.", "Plain r²SCAN's moments in the antiferromagnetic metals that we tested were about right where the measured ones are large, but 1 to 2 μB too high where those are about 2 μB or less. Plain r²SCAN also gives moments, small or large, to many metals that have no magnetic order."], "caution": "Some of these results are doubtful; see the notes after them.", "values": {"magnetic_order": "antiferromagnetic", "kind_of_order_is_decided_in_this_method": true, "net_moment_μB_per_formula_unit": 0.0, "site_moments_μB": {"Mn": [3.86, -3.86], "Cu4": [0.05, -0.05]}, "list_of_orders": [{"order": "the ground state's order (spins opposed in none of the Mn–Mn pairs at 4.56 Å, all at 5.14 Å and none at 6.77 Å)", "energy_meV_per_magnetic_atom": -38}, {"order": "spins opposed in none of the Mn–Mn pairs at 4.56 Å, none at 5.14 Å and all at 6.77 Å", "energy_meV_per_magnetic_atom": -15.1}, {"order": "parallel spins", "energy_meV_per_magnetic_atom": 0}, {"order": "spins opposed in all of the Mn–Mn pairs at 4.56 Å, all at 5.14 Å and all at 6.77 Å", "energy_meV_per_magnetic_atom": 10.6}]}, "structure": {"cell": {"a": 4.54, "b": 5.155, "c": 6.824, "alpha": 101.23, "beta": 107.91, "gamma": 89.87}, "sites": [["Mn", "1a", 0, 0, 0], ["Cu", "1c", 0, 0.5, 0], ["Cu", "2i", 0.1677, 0.9187, 0.6652], ["Cu", "2i", 0.3328, 0.3311, 0.334], ["Cu", "2i", 0.5001, 0.25, 0.0013], ["Zn", "2i", 0.1695, 0.4263, 0.6743], ["Zn", "2i", 0.3359, 0.8291, 0.333]], "relaxed_in": "r²SCAN", "starting_structure": "a calculated one from the Alexandria database"}, "ground_state": {"method": "r²SCAN", "program": "dft", "energy_above_hull_meV_per_atom": 23}, "notes_on_the_results": {"notes": ["By their coarse meshes of k-points, the list's energies can be several meV off.", "Spins are parallel out to 4.54 Å, and opposed in all of the Mn–Mn pairs at 5.15 Å and in none at 6.82 Å. The spins form alternating (010) layers, 5.0 Å apart.", "This is the lowest state found from eight collinear starts. The list's distances and energies, per Mn, are from rougher runs with fewer k-points, on the structure relaxed from parallel spins. With the two compared states relaxed and with the full k-points, this state lies 46 meV per Mn below parallel spins. The list leaves out further states, from +11.4 up."]}}